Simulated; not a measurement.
{"formula": "Cu2Zn5", "space_group": "C2/c", "property": "Bader charges", "method": {"name": "r²SCAN, with Bader's analysis of the density", "program": "our DFT code", "known_error": "In our tests on over 100 crystals, our DFT code's and VASP's mean charges of an element differed by 0.01 e in the median, and by about 0.3 e at most, in perchlorates, where our DFT code's match a calculation with all the electrons."}, "notes": ["Sites are numbered by element in the order of the structure's list, and are given only where an element's atoms differ by 0.05 e or more.", "A Bader charge is not an oxidation state: in a salt it's usually smaller, and in an alloy it also counts how the atoms share the space.", "Our own script averages the atoms' charges, and gives any maximum of the density on a bond between two like atoms of a non-metal or metalloid to those atoms.", "Electrons between the atoms, as in an electride, count as an atom's unless the density has a maximum there."], "caution": "The crystal's structure or ground state is in some doubt; see the notes after the results.", "structure": {"cell": {"a": 11.707, "b": 4.595, "c": 6.823, "beta": 95.1}, "sites": [["Cu", "8f", 0.0727, 0.1692, 0.1071], ["Zn", "4e", 0, 0.6831, 0.25], ["Zn", "8f", 0.1362, 0.3285, 0.4615], ["Zn", "8f", 0.2149, 0.1602, 0.8236]], "relaxed_in": "r²SCAN", "starting_structure": "a calculated one from the Alexandria database"}, "values": {"mean_charges_e": {"Cu": -0.18, "Zn": 0.07}, "charges_of_unlike_sites_e": {"Zn1": 0.11, "Zn2": 0.08, "Zn3": 0.05}, "mean_basin_volumes_Å3": {"Cu": 13.0, "Zn": 13.1}}, "ground_state": {"method": "r²SCAN", "program": "our DFT code", "energy_above_hull_meV_per_atom": 15, "magnetic_order": "none"}, "notes_on_the_results": {"notes": ["The remaining notes are on the crystal's structure and ground state.", "Learned potentials relaxed some other structures of this formula and put them higher, and DFT didn't calculate them, so one may still be lower."]}, "run_times": {"this_property": ["Our DFT code, r²SCAN single point with Bader charges (14 atoms, 576 k-points): 28 s on 16 vCPUs (AMD EPYC)."]}}